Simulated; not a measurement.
{"formula": "FeRe2O8", "space_group": "C2/m", "property": "relaxed structure and formation energy", "method": {"name": "r²SCAN+U+rVV10 (U = 2.5 eV on Fe)", "program": "our DFT code", "known_error": "On oxides and halides with a U in our tests, it missed measured formation enthalpies by 0.03 eV per atom and volumes by 2% on average. Its competing phases and elements may have used any of our builds. Put on one zero, their energies agreed within 0.13 meV per atom in nine of ten, but about one magnetic run in fifty ended in another state."}, "notes": ["A learned potential took the relaxation's first steps, and DFT finished it. No distortion of lower symmetry was looked for, except any that an order of spins or orbitals brings, so the crystal may be unstable against one.", "The values with spin–orbit coupling rest on a further run, with no atom moved and the spins started along c. All the others leave it out. In our tests on six compounds, our DFT code and VASP differed by 0.01 eV per atom on average in the coupling's effect on the formation energy.", "The hull is built from a list of measured and predicted phases of these elements, in the same method. Most of those were relaxed by a learned potential and then loosely by DFT, which in a few left the potential's cell as it was.", "The energies of the metals with a U, and of O₂, F₂ and Cl₂, each have a shift that is fitted to measured formation enthalpies.", "A label such as O1 counts that element's sites, in the structure's order.", "The formation energy is relative to Fe's fitted energy, hcp Re and O₂'s fitted energy.", "In our tests on oxides, the gap in r²SCAN with a U missed measured ones by 0.5 eV on average, and was about as often too wide as too narrow.", "r²SCAN+U+rVV10 can choose the wrong magnetic order, or give one to a crystal that really has none.", "With a U, an order of the d orbitals can distort a crystal far more than it really does."], "caution": "Some of these results are doubtful; see the notes after them.", "structure": {"cell": {"a": 9.744, "b": 5.896, "c": 5.529, "beta": 91.86}, "sites": [["Fe", "2a", 0, 0, 0], ["Re", "4i", 0.3268, 0, 0.3019], ["O", "4i", 0.1484, 0, 0.2706], ["O", "4i", 0.3664, 0, 0.6056], ["O", "8j", 0.1106, 0.2565, 0.8304]], "relaxed_in": "r²SCAN+U+rVV10 (U = 2.5 eV on Fe)", "before_relaxation": {"source": "a calculated one, made by putting other elements into a structure from the Materials Project or the Crystallography Open Database and relaxing it with the learned potential PET-OMat", "space_group": "P-3m1", "cell": {"a": 5.88, "c": 6.718}, "sites": [["Fe", "1a", 0, 0, 0], ["Re", "2d", "1/3", "2/3", 0.2697], ["O", "2d", "1/3", "2/3", 0.5276], ["O", "6i", 0.1708, 0.8292, 0.1825]]}}, "values": {"formation_energy_eV_per_atom": -1.771, "energy_above_hull_meV_per_atom": 0, "band_gap_eV": 1.56, "gap_is_direct": false, "least_direct_gap_eV": 1.8, "density_g_per_cm3": 5.82, "volume_Å3_per_atom": 14.43, "magnetic_order": "ferromagnetic", "kind_of_order_is_decided_in_this_method": false, "net_moment_μB_per_formula_unit": 4.0, "formation_energy_with_spin_orbit_eV_per_atom": -1.759, "band_gap_with_spin_orbit_eV": 1.55, "dimensions_of_bonding": 2, "is_polar": false, "nearest_neighbours_Å": {"Re–O": 1.71, "Fe–O": 2.05}, "neighbours": {"Fe": "6 O (2 at 2.05 and 4 at 2.10 Å) [FeO₆ octahedron]", "Re": "4 O (1 at 1.71, 2 at 1.73 and 1 at 1.74 Å) [ReO₄ tetrahedron]", "O1": "1 Re at 1.74 Å and 1 Fe at 2.05 Å (Re–O–Fe 139°)", "O2": "1 Re at 1.71 Å", "O3": "1 Re at 1.73 Å and 1 Fe at 2.10 Å (Re–O–Fe 169°)"}, "shortest_distances_of_other_pairs_Å": {"Fe–Re": 3.55, "Re–Re": 3.96}, "lowest_mixture_of_other_formulas": [{"formula": "FeRe3O12", "space_group": "R3c", "share_of_atoms": 0.485, "formation_energy_eV_per_atom": -1.702, "structure_is_by_analogy": true}, {"formula": "ReO3", "space_group": "Im-3", "share_of_atoms": 0.364, "formation_energy_eV_per_atom": -1.816, "structure_is_from": "the Materials Project"}, {"formula": "Fe2O3", "space_group": "R-3c", "share_of_atoms": 0.151, "formation_energy_eV_per_atom": -1.715, "structure_is_from": "the Materials Project"}], "energy_above_that_mixture_meV_per_atom": -26}, "notes_on_the_results": {"notes": ["The crystal's relaxation moved far from the starting structure.", "The crystal's relaxation began in space group P-3m1 with 11 atoms in the primitive cell, and didn't keep that symmetry.", "Through its 6 O, Fe shares corners with 6 Re. Through its 4 O, Re shares corners with 3 Fe.", "The strongest bonds, judged by their lengths, form layers, and the shortest contact between those is O–O at 2.89 Å.", "Another structure of this formula, one built by analogy with a form of CoRe₂O₈, in space group P-3m1, lies 6 meV per atom above the crystal.", "The relaxed crystal is itself among the listed phases, one from our own calculations.", "The magnetic order is undecided, since the lowest states are too close to rank with confidence.", "The gap depends on the order: in r²SCAN+U+rVV10 and on the same k-points, another state, with opposed spins and no net moment, has a gap that is 0.09 eV wider.", "Occupations of the d shells' natural orbitals, out of 1 for each spin, with U = 2.5 eV on Fe: Fe, majority 0.99 × 3, 0.98 × 2 and minority 0.94, 0.11, 0.08, 0.03 × 2.", "The electrons with a U may settle in several states, and this is the lowest that a search found in this cell. The orbitals with a U have less symmetry than the starting structure, and the atoms were free to follow.", "The band gap is indirect, from a point near k = (0.12, 0.47, −0.43) to the zone-boundary point k = (0, 0, 0.5). Both edges of the gap belong to the minority spin. The least direct gap within one spin lies at a point near k = (0, 0.2, 0.5). Here k is in the reciprocal axes of the conventional cell."]}, "run_times": {"relaxation_and_ground_state": ["Our DFT code, r²SCAN+U+rVV10 single point (11 atoms, 4×4×4 k-mesh, spin-polarised): 26 s on 4 vCPUs (AMD EPYC).", "Our DFT code, r²SCAN+U+rVV10 single point (22 atoms, 75 k-points, spin-polarised, light settings): 11 s on 16 vCPUs (AMD EPYC).", "Our DFT code, r²SCAN+U+rVV10 search for the lowest filling of the orbitals, 3 runs (11 atoms, 18 k-points, spin-polarised, light settings): 8 s to 2.8 min each on 4 vCPUs (AMD EPYC), summing to 4.0 min.", "Our DFT code, r²SCAN+U+rVV10 single point, 18 runs (11 atoms): from 6 s (48 k-points, light settings) to 21 s (4×4×4 k-mesh, spin-polarised) on 4 vCPUs (AMD EPYC), summing to 3.9 min.", "Our DFT code, r²SCAN+U+rVV10 single point, 8 runs (spin-polarised, light settings): from 6 s (22 atoms, 24 k-points) to 24 s (22 atoms, 72 k-points) on 16 vCPUs, summing to 1.9 min.", "Our DFT code, r²SCAN+U+rVV10 relaxation, 9 runs (spin-polarised): from 9 s (11 atoms, 60 k-points, 2 steps) to 40 s (22 atoms, 24 k-points, 13 steps) on 16 vCPUs (AMD EPYC), summing to 2.5 min.", "Our DFT code, r²SCAN+U+rVV10 single point with band energies, 2 runs (11 atoms, 240 k-points, spin-polarised): 16 s (bands at 122 k-points) and 16 s (bands at 29 k-points) on 16 vCPUs (AMD EPYC).", "Our DFT code, r²SCAN+U+rVV10 single point with band energies (11 atoms, 48 k-points, bands at 18 k-points, spin-polarised): 14 s on 4 vCPUs (AMD EPYC).", "Our DFT code, r²SCAN+U+rVV10+SOC single point with band energies (11 atoms, 48 k-points, bands at 18 k-points): 15 s on 16 vCPUs (AMD EPYC).", "Together these used 2.0 vCPU-hours."]}}